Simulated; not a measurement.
{"formula": "Ag2CO3", "space_group": "P2_1/m", "property": "core-level shift in X-ray photoemission", "of": {"line": "O 1s", "reference": "IrO₂, in space group 136"}, "method": {"name": "r²SCAN without spin–orbit coupling, with a core electron taken out of one atom in a supercell of 72 atoms, and the valence electrons relaxed (ΔSCF). Our own script subtracts the reference crystal's result", "program": "VASP 6.6.1, with our DFT code and pydefect 0.10.1 for a charged supercell's images", "known_error": "In our tests on 16 lines of oxides with a gap, 11 shifts were 0.4 to 1.5 eV above the measured ones, by 1.1 on average, and the others, which were Ti's and those of the narrow-gap Bi₂O₂Se, were up to 0.8 below them."}, "notes": ["The hole leaves the supercell charged. The screening part includes a correction of +0.51 eV for its periodic images, with the electrons' permittivity of 3.8 to 4.5 that our DFT code gives in r²SCAN.", "Counted from the valence band's top, as the known error's measurements of such crystals are too, a shift tells as much of that top as of the atom's charge. Counted from the Fermi level, as most spectra are, the line would lie higher by up to that top's real distance from the conduction band. The top is r²SCAN's, whose error differs between kinds of state, so a small shift between two crystals with unlike tops may be the functional's.", "The sites of O are numbered as the structure lists them, and a value without a site is the mean over its atoms.", "A positive shift is a higher binding energy than the reference's. The initial-state part is from the level's depth in the ground state, and the screening part is positive where the hole is screened less well than in the reference. Satellites, vibrations and surfaces are left out.", "The level's depth is from the crystal's own cell, and the screening part from two runs of the supercell with the same settings, with the hole and without. There the hole's atom is a species of its own, and the others may have softer PAW files.", "The reference was calculated at its measured structure.", "The remaining notes are on the crystal's structure and ground state.", "r²SCAN puts Cu's and Ag's filled d levels too high, so such a compound's gap is typically 0.8 to 1.5 eV too narrow, and can close."], "structure": {"cell": {"a": 3.181, "b": 9.642, "c": 4.904, "beta": 93.62}, "sites": [["Ag", "4f", 0.236, 0.0716, 0.2007], ["C", "2e", 0.797, 0.25, 0.7148], ["O", "2e", 0.9738, 0.25, 0.9603], ["O", "4f", 0.2906, 0.6348, 0.4068]], "relaxed_in": "r²SCAN", "starting_structure": "a measured one from the Crystallography Open Database"}, "values": {"binding_energy_from_the_valence_band_top_eV": 530.93, "binding_energy_shift_eV": 0.93, "initial_state_part_eV": -0.97, "screening_part_eV": 1.9, "binding_energy_from_the_valence_band_top_by_site_eV": {"O1": 531.06, "O2": 530.87}, "binding_energy_shift_by_site_eV": {"O1": 1.06, "O2": 0.87}, "initial_state_part_by_site_eV": {"O1": -0.79, "O2": -1.06}, "screening_part_by_site_eV": {"O1": 1.85, "O2": 1.93}, "counted_from": "the valence band's top", "reference_counted_from": "the Fermi level"}, "ground_state": {"method": "r²SCAN", "program": "our DFT code", "energy_above_hull_meV_per_atom": 0, "magnetic_order": "none"}, "run_times": {"this_property": ["Our DFT code, r²SCAN DFPT permittivity and Born charges with their ground state (12 atoms, 210 k-points, 480-point k-mesh for the field's response in a reduced basis): 2.5 min on 16 vCPUs (AMD EPYC).", "pydefect, image-charge correction: 2 s on 4 vCPUs (AMD EPYC).", "Its runs, timed or not, include those on its reference."]}}